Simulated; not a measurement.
{"formula": "CaPtO3", "space_group": "Cmcm", "property": "the elastic constants, and the bulk, shear and Young's moduli, in a hybrid", "method": {"name": "small strains in a hybrid, starting from the crystal as relaxed in PBE0", "program": "dft", "run_in": "PBE0", "as_run": ["The DFT code strained the relaxed crystal in PBE0. Its stresses are corrected for a coarse k-mesh by runs of r²SCAN."], "in_general": "The crystal is strained slightly along each independent direction, in the hybrid that relaxed it and its own magnetic order. Each cell's atoms are relaxed on a coarse k-mesh, and r²SCAN's change of stress on a fine one corrects for that, except in a magnetic or correlated insulator, or where a strain nearly closes r²SCAN's gap. The moduli are Hill's means at 0 K. The DFT code relaxes the crystal and each strained cell's atoms, and gives the stresses. Our own scripts combine them and fit the constants."}, "notes": ["The DFT code strained the relaxed crystal in PBE0. Its stresses are corrected for a coarse k-mesh by runs of r²SCAN."], "values": {"bulk_modulus_in_GPa": 171, "shear_modulus_in_GPa": 83, "Young's_modulus_in_GPa": 215}, "structure": {"cell": {"a": 3.119, "b": 9.947, "c": 7.313}, "sites": [["Ca", "4c", 0, 0.2512, 0.25], ["Pt", "4a", 0, 0, 0], ["O", "4c", 0, 0.9182, 0.25], ["O", "8f", 0, 0.3739, 0.5476]], "relaxed_in": "PBE0", "starting_structure": "a measured one from the Crystallography Open Database"}, "notes_on_the_results": {"notes": ["Elastic constants in GPa (atoms relaxed under strains of about 1%, x along a and y in the plane of a and b): C₁₁ = 394, C₁₂ = 97.7, C₁₃ = 63.8, C₂₂ = 238, C₂₃ = 126, C₃₃ = 351, C₄₄ = 71.2, C₅₅ = 52.0, C₆₆ = 89.1.", "A polycrystal, by Hill's mean: bulk modulus 171 GPa, shear modulus 83.2 GPa, Young's modulus 215 GPa, Poisson's ratio 0.29.", "Held at PBE0's lattice and not its own, and with its atoms relaxed, r²SCAN gives a bulk modulus of 176 GPa and a shear modulus of 81.8 GPa."]}, "run_times": {"this_calculation": ["r²SCAN relaxation in a fixed cell for the elastic constants (10 atoms, 162 k-points, 4 steps): 11 s on 4 vCPUs (AMD EPYC).", "r²SCAN relaxation in a fixed cell for the elastic constants, 6 runs (10 atoms, 162 k-points, 4 steps): 8 to 12 s each on 16 vCPUs, summing to 58 s.", "PBE0 relaxation in a fixed cell for the elastic constants, 6 runs (10 atoms, 48 k-points): from 12 s (3 steps) to 29 s (2 steps) on 16 vCPUs, summing to 1.7 min.", "r²SCAN single point for the elastic constants, 12 runs (10 atoms): from 4 s (48 k-points) to 7 s (162 k-points) on 4 vCPUs (AMD EPYC), summing to 65 s.", "Together these used 48 vCPU-minutes."]}}